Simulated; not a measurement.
{"material": "ZnO with Mg on 66.7% of the cation sites, as a (0001) film at +2% biaxial strain", "series": ["ZnO with n Mg on cation sites, in a cell of 48 formula units, as a film at +2% strain: the number n changes", "ZnO with 32 Mg on cation sites, in a cell of 48 formula units, as a film: the strain changes"], "method": "Plane-wave PAW DFT in our DFT code, with static nuclei, in a neutral periodic cell of 48 formula units, Mg32Zn16O48. Structures were searched with the learned potential PET-MAD, which also proposed the steps, and relaxed on r²SCAN+rVV10's forces at the k-point (¼, ¼, ¼). Values in r²SCAN, PBEsol and LDA are each relaxed again in that functional, on its own lattice, and HSE06's are single points on the r²SCAN+rVV10 structures. Energies, gaps and charges are taken on four k-points that include Γ, after a search for lower electronic states, which also tries spin in the main method, and in the others if the gap is narrow. A gap is between the last filled and the first empty level there, a defect's included. The smooth cutoff is centred at 570 eV, or 510 eV in HSE06. The film is a bulk cell with no surfaces, whose plane is held at this strain from the same composition's stress-free wurtzite phase (positive is tensile). Its height is free. The cations are in one fixed quasi-random arrangement. Coordinations are Hoppe's effective ones, with their weighted bond lengths. The dopants' and vacancies' sites aren't searched again in the reversed state, so it can differ in energy. Uniform reversal is a climbing elastic band on which the columns of atoms along c are held in step. The atoms are otherwise free. A barrier is its top over the starting state. That top wasn't tested for a second unstable direction, so a lower way may lie beside it. The polarisation is half the charge that a reversal moves along c, by Berry phases. Those phases, and the images' and the reversed state's energies, are at (¼, ¼, ¼). The steepest slope is the field along c at which the band's own path would run downhill throughout. Nothing is relaxed in a field, so it only estimates the intrinsic coercive field. Real films switch by nuclei and moving walls, at lower fields. The free path holds no atoms, and its barrier depends on the cell's size. It was searched with PET-MAD, on which its way between the saddles rests. The other methods have only the saddle that is highest in the main one.", "known_errors": ["The checks against measurements give mean differences, for r²SCAN+rVV10 unless another method is named. Our marks were set beforehand. A value's is in brackets, and changes between compositions or stresses have to be within 50% of their size, with 80% going the right way.", "The polarisation, against the remanent one of AlScN, AlBN, AlYN, AlGdN, GaScN and ZnMgO films: 7% off on 15 values (mark 10%); the changes are 37% off; 6 of 6 go the right way. This met our marks.", "The steepest slope of a uniform reversal's energy against its polarisation, in stress-free cells, against alloy films' coercive fields: 4.0 times as large on 9 values (mark 50%). This missed our marks. In clamped AlScN it's 6 times. Films switch by nuclei and moving walls.", "That slope's relative changes, against those of coercive fields: the changes are 39% off; 12 of 14 go the right way. This met our marks.", "Barriers have no measured values. Other dopants weren't checked, nor the effects of vacancies.", "VASP's r²SCAN+rVV10 differs by 1% on 6 barriers (of 228 meV per formula unit on average).", "In undoped crystals, on 24 barriers (of 409 meV per formula unit on average), the differences from the RPA are 3% for r²SCAN+rVV10, 4% for r²SCAN, 8% for PBEsol, 4% for LDA and 2% for HSE06.", "The free path is searched twice, the second time harder, and the lower sound one is kept. ", "Our DFT code warns that the Berry phases' mesh is coarse, but 2×2×4 k-points changed 7 polarisations by 0.2% at most.", "Another quasi-random arrangement of the dopants changed 12 uniform barriers by 4% on average, and 19 meV per formula unit at most."], "starting_state": {"r²SCAN+rVV10": {"a_A": 3.322, "c_A": 4.939, "c_over_a": 1.487, "mean_u": 0.4036, "least_and_most_buckling_of_a_column_A": [0.47, 0.48], "volume_per_cation_site_A3": 23.61, "by_element": {"Mg": {"coordination": 4.0, "bond_A": 1.978, "bader_charge_e": 1.74}, "Zn": {"coordination": 4.0, "bond_A": 1.987, "bader_charge_e": 1.27}, "O": {"coordination": 4.0, "bond_A": 1.981, "bader_charge_e": -1.58}}, "mean_stress_in_the_plane_GPa": 2.9}, "gap_eV": {"r²SCAN+rVV10": 2.85, "HSE06": 4.02}}, "uniform_reversal": {"by the layered hexagonal structure": {"motion": "Each buckled layer flattens, and buckles the other way.", "barrier_meV_per_formula_unit": {"r²SCAN+rVV10": 29.7, "r²SCAN": 40.1, "PBEsol": 37.7, "LDA": 30.0, "HSE06": 62.5}, "polarisation_uC_per_cm2": {"r²SCAN+rVV10": 66.3, "r²SCAN": 67.6, "PBEsol": 66.9, "LDA": 67.5}, "steepest_slope_as_a_field_there_and_back_MV_per_cm": {"r²SCAN+rVV10": [6.2, 6.2], "r²SCAN": [7.6, 7.6], "PBEsol": [6.9, 7.0], "LDA": [6.0, 6.1]}, "reversed_state's_energy_meV_per_formula_unit": {"r²SCAN+rVV10": -0.2, "r²SCAN": -0.2, "PBEsol": -0.3, "LDA": -0.3}, "r²SCAN+rVV10": {"anions'_mean_travel_against_the_cations_A": 0.952, "effective_charge_of_an_anion_over_that_travel_e": -2.05, "images": {"charge_switched_uC_per_cm2": [0.0, 5.9, 13.1, 21.7, 32.1, 45.8, 65.7, 86.4, 100.5, 111.0, 119.6, 126.8, 132.7], "energy_meV_per_formula_unit": [0.0, 2.8, 9.0, 16.5, 23.6, 28.7, 29.7, 28.6, 23.5, 16.3, 8.8, 2.5, -0.2], "largest_force_left_eV_per_A": 0.03}}, "top": {"r²SCAN+rVV10": {"a_A": 3.322, "c_A": 4.403, "c_over_a": 1.325, "mean_u": 0.4991, "least_and_most_buckling_of_a_column_A": [0.0, 0.01], "volume_per_cation_site_A3": 21.04, "by_element": {"Mg": {"coordination": 4.4, "bond_A": 1.969, "bader_charge_e": 1.74}, "Zn": {"coordination": 4.0, "bond_A": 1.965, "bader_charge_e": 1.29}, "O": {"coordination": 4.2, "bond_A": 1.968, "bader_charge_e": -1.59}}, "mean_stress_in_the_plane_GPa": -14.0}, "gap_eV": {"r²SCAN+rVV10": 2.89, "HSE06": 4.14}}}}, "lowest_free_path_found": {"search": "PET-MAD relaxed 10 paths, towards 1 reversed state. The one that was kept, by its r²SCAN+rVV10 top, began as the route by the layered hexagonal structure, taken as a moving front. It has 1 high summit in PET-MAD, of which r²SCAN+rVV10 refined 1.", "barrier_meV_per_formula_unit": {"r²SCAN+rVV10": 29.6, "r²SCAN": 40.0, "PBEsol": 37.6, "LDA": 29.9, "HSE06": 62.4}, "note": "Its columns are in step at its top, as at a saddle of uniform reversal, though a single atom can lead the motion there.", "r²SCAN+rVV10": {"barrier_eV_per_cell": 1.42, "columns_at_the_top": {"under a fifth of the way": 0, "on their way": 24, "over four fifths of the way": 0}}, "top": {"r²SCAN+rVV10": {"a_A": 3.322, "c_A": 4.404, "c_over_a": 1.325, "mean_u": 0.4953, "least_and_most_buckling_of_a_column_A": [-0.01, 0.06], "volume_per_cation_site_A3": 21.05, "by_element": {"Mg": {"coordination": 4.4, "bond_A": 1.969, "bader_charge_e": 1.74}, "Zn": {"coordination": 4.0, "bond_A": 1.965, "bader_charge_e": 1.29}, "O": {"coordination": 4.2, "bond_A": 1.968, "bader_charge_e": -1.59}}, "mean_stress_in_the_plane_GPa": -14.0}, "gap_eV": {"r²SCAN+rVV10": 2.89, "HSE06": 4.14}}}, "changes": {"from": "ZnO with Mg on 66.7% of the cation sites, as a (0001) film at 0% biaxial strain", "the barrier to uniform reversal by the layered hexagonal structure, in meV per formula unit": {"r²SCAN+rVV10": -105.1, "r²SCAN": -104.2, "PBEsol": -98.4, "LDA": -105.3, "HSE06": -107.2, "methods_agree_on_the_sign": "yes"}, "the barrier on the lowest free path found, in meV per formula unit": {"r²SCAN+rVV10": -29.6, "r²SCAN": -15.9, "PBEsol": -15.9, "LDA": -28.2, "HSE06": 9.2, "methods_agree_on_the_sign": "no", "note": "The two paths differ in kind, as only one has its rows in step at its top."}, "the polarisation that reverses by the layered hexagonal structure, in μC/cm²": {"r²SCAN+rVV10": -12.0, "r²SCAN": -10.8, "PBEsol": -11.3, "LDA": -12.4, "methods_agree_on_the_sign": "yes"}}, "r²SCAN+rVV10_structure_at_the_top_by_the_layered_hexagonal_structure": {"cell_A": [[9.967, 0.0, 0.0], [0.0, 11.509, 0.0], [0.0, 0.0, 8.805]], "fractional_positions": {"Mg": "0.9992 0.0001 0.9753; 0.9993 0.1685 0.2264; 0.1676 0.4159 0.2259; 0.9994 0.9999 0.4769; 0.9992 0.1687 0.7258; 0.0001 0.4995 0.9768; 0.1660 0.7497 0.9761; 0.1657 0.9165 0.2264; 0.9996 0.4995 0.4755; 0.1659 0.7499 0.4763; 0.1656 0.9176 0.7260; 0.3330 0.9992 0.9755; 0.5015 0.2502 0.9768; 0.3339 0.1677 0.2256; 0.5011 0.4162 0.2262; 0.3332 0.9999 0.4769; 0.3336 0.1672 0.7267; 0.5016 0.4160 0.7261; 0.3338 0.5002 0.9768; 0.4997 0.7500 0.9761; 0.3331 0.6660 0.2265; 0.3335 0.4994 0.4755; 0.5006 0.7505 0.4762; 0.3330 0.6659 0.7258; 0.4997 0.9175 0.7270; 0.6671 0.9985 0.9751; 0.6666 0.1660 0.2245; 0.8318 0.4165 0.2268; 0.8350 0.7493 0.9759; 0.6675 0.6673 0.2262; 0.6677 0.5007 0.4741; 0.8337 0.9172 0.7277", "Zn": "0.1675 0.2505 0.9775; 0.1666 0.2516 0.4748; 0.1684 0.4155 0.7265; 0.0009 0.6656 0.2250; 0.0004 0.6665 0.7274; 0.5007 0.2505 0.4755; 0.4992 0.9164 0.2252; 0.8314 0.2504 0.9784; 0.6660 0.9980 0.4771; 0.8323 0.2509 0.4737; 0.6661 0.1661 0.7276; 0.8316 0.4167 0.7256; 0.6662 0.5015 0.9783; 0.8341 0.9165 0.2245; 0.8337 0.7492 0.4763; 0.6670 0.6672 0.7264", "O": "0.9996 0.0014 0.2268; 0.1669 0.2488 0.2266; 0.9996 0.1663 0.4769; 0.1668 0.4185 0.4673; 0.0005 0.0018 0.7246; 0.1669 0.2502 0.7248; 0.9996 0.1668 0.9743; 0.1673 0.4176 0.9841; 0.9998 0.4990 0.2254; 0.1677 0.7503 0.2266; 0.9998 0.6661 0.4777; 0.1661 0.9167 0.4743; 0.0004 0.4978 0.7259; 0.1680 0.7511 0.7248; 0.0016 0.6652 0.9738; 0.1658 0.9166 0.9772; 0.3328 0.0004 0.2268; 0.4997 0.2506 0.2169; 0.3346 0.1666 0.4763; 0.5000 0.4164 0.4782; 0.3316 0.0006 0.7247; 0.5005 0.2499 0.7344; 0.3341 0.1657 0.9751; 0.5006 0.4177 0.9731; 0.3353 0.4999 0.2257; 0.4987 0.7503 0.2263; 0.3334 0.6664 0.4764; 0.4991 0.9166 0.4851; 0.3343 0.4994 0.7257; 0.4999 0.7491 0.7251; 0.3329 0.6667 0.9750; 0.4988 0.9160 0.9663; 0.6666 0.9978 0.2181; 0.8332 0.2499 0.2263; 0.6654 0.1647 0.4658; 0.8340 0.4173 0.4688; 0.6668 0.0007 0.7331; 0.8315 0.2507 0.7248; 0.6666 0.1651 0.9851; 0.8323 0.4181 0.9826; 0.6655 0.5003 0.2355; 0.8349 0.7509 0.2170; 0.6669 0.6682 0.4661; 0.8333 0.9160 0.4851; 0.6667 0.5012 0.7157; 0.8327 0.7495 0.7344; 0.6662 0.6672 0.9854; 0.8346 0.9163 0.9664"}}, "run_times": ["one route's r²SCAN+rVV10 relaxations and elastic bands in our DFT code, with starts and steps from PET-MAD (96 atoms): 943 s on 8 vCPUs (Intel Xeon).", "a search for paths with PET-MAD, and its r²SCAN+rVV10 saddles in our DFT code, 2 runs (96 atoms): 2,758 to 5,759 s each on 8 vCPUs (AMD EPYC, Intel Xeon).", "r²SCAN+rVV10 single points in our DFT code, with a search for lower electronic states and Bader charges (96 atoms): 428 s on 8 vCPUs (Intel Xeon).", "the phases, bands and saddle relaxed again in r²SCAN, in our DFT code, with steps from PET-MAD (96 atoms): 1,224 s on 8 vCPUs (Intel Xeon).", "r²SCAN single points in our DFT code, with a search for lower electronic states (96 atoms): 79 s on 8 vCPUs (AMD EPYC).", "the phases, bands and saddle relaxed again in PBEsol, in our DFT code, with steps from PET-MAD (96 atoms): 320 s on 8 vCPUs (Intel Xeon).", "PBEsol single points in our DFT code, with a search for lower electronic states (96 atoms): 78 s on 8 vCPUs (Intel Xeon).", "the phases, bands and saddle relaxed again in LDA, in our DFT code, with steps from PET-MAD (96 atoms): 233 s on 8 vCPUs (AMD EPYC).", "LDA single points in our DFT code, with a search for lower electronic states (96 atoms): 79 s on 8 vCPUs (Intel Xeon).", "HSE06 single points in our DFT code, with a search for lower electronic states (96 atoms): 540 s on 16 vCPUs (AMD EPYC).", "r²SCAN+rVV10 single points in our DFT code, with a search for lower electronic states and Berry phases (96 atoms): 495 s on 8 vCPUs (Intel Xeon).", "r²SCAN single points in our DFT code, with a search for lower electronic states and Berry phases (96 atoms): 397 s on 8 vCPUs (Intel Xeon).", "PBEsol single points in our DFT code, with a search for lower electronic states and Berry phases (96 atoms): 130 s on 8 vCPUs (AMD EPYC).", "LDA single points in our DFT code, with a search for lower electronic states and Berry phases (96 atoms): 113 s on 8 vCPUs (AMD EPYC)."]}